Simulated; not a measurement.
{"formula": "LaIrAl4Si2", "space_group": "P4/mmm", "property": "electric field gradients and quadrupole couplings", "method": {"name": "r²SCAN", "program": "dft", "known_error": "These runs use's own PAW data, which differ from the ground state's."}, "notes": ["The gradients are for atoms at rest. Vzz is the tensor's principal value of largest size. A coupling is the size of eQVzz/h, for the isotope's tabulated quadrupole moment Q (Stone, IAEA, INDC(NDS)-0833, 2021).", "Spin–orbit coupling is left out, which can move the gradients at and beside Ir. In our tests it moved some heavy elements' by next to nothing, and Bi's in Bi₂Se₃ by over half."], "caution": "Some of these results are doubtful; see the notes after them.", "structure": {"cell": {"a": 4.261, "c": 8.056}, "sites": [["La", "1a", 0, 0, 0], ["Ir", "1b", 0, 0, 0.5], ["Al", "4i", 0, 0.5, 0.3345], ["Si", "2h", 0.5, 0.5, 0.1435]], "relaxed_in": "r²SCAN", "starting_structure": "a guess, made by putting other elements into another crystal's structure, and relaxing or resizing it with learned potentials"}, "values": {"sites": {"La": {"Vzz_1e21_V_per_m2": 5.93, "asymmetry": 0.0, "isotope": "139La", "quadrupole_coupling_size_MHz": 29.5, "highest_NQR_line_MHz": 6.33}, "Ir": {"Vzz_1e21_V_per_m2": 9.96, "asymmetry": 0.0, "Vzz_axis": "along c", "isotope": "191Ir", "quadrupole_coupling_size_MHz": 196, "highest_NQR_line_MHz": 98.2}, "Al": {"Vzz_1e21_V_per_m2": 3.63, "asymmetry": 0.91, "isotope": "27Al", "quadrupole_coupling_size_MHz": 12.9, "highest_NQR_line_MHz": 3.45}, "Si": {"Vzz_1e21_V_per_m2": 0.59, "asymmetry": 0.0}}}, "ground_state": {"method": "r²SCAN", "program": "dft", "energy_above_hull_meV_per_atom": 0, "magnetic_order": "none"}, "notes_on_the_results": {"notes": ["By Löwdin's projections in the DFT code, Ir's d orbitals hold 8.25 electrons, and dxy + dx²−y² − (dxz + dyz)/2 − dz² is −0.01, with z along the axis of Vzz. These counts move charge from anions to cations, so they compare only between sites with like neighbours, and to about 0.03 electron. A positive imbalance makes Vzz more positive, but uneven p orbitals, which aren't counted, often outweigh it.", "The gradient at Ir is less sure than the known error says.", "At La, Al and Si, a coarser mesh of k-points may change the gradient by up to a quarter, or by 0.04 × 10²¹ V/m² where it is small.", "Where the asymmetry is near 1, Vzz's sign and axis say little."]}, "run_times": {"this_property": ["r²SCAN single point with electric field gradients (8 atoms, 2,700 k-points): 66 s on 4 vCPUs (Intel Xeon).", "r²SCAN single point with electric field gradients on a coarser k-mesh as a check (8 atoms, 1,280 k-points): 23 s on 4 vCPUs (Intel Xeon).", "r²SCAN single point (8 atoms, 576 k-points): 13 s on 4 vCPUs (AMD EPYC).", "Together these used 6.8 vCPU-minutes."]}}